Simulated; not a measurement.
{"formula": "Ba3Fe2ZrO9", "space_group": "P-3m1", "property": "band gap", "method": {"name": "HSE06, without phonons or spin–orbit coupling", "program": "dft", "known_error": "In our tests HSE06 and r²SCAN disagreed on which magnets are half-metals, as on Co₂MnSi and Co₂FeSi, and we have no test of one spin's gap against measurement."}, "notes": ["HSE06 exaggerates a metal's splitting of the spins, and can make a half-metal of one that really has no such gap, or no moments.", "The calculation keeps the crystal's symmetry, so it could miss a gap that needs orbitals or charges to order, or atoms to pair.", "The remaining notes are on the crystal's structure and ground state.", "r²SCAN+U can choose the wrong magnetic order, or give one to a crystal that really has none."], "caution": "The crystal's structure or ground state is in some doubt; see the notes after the results.", "values": {"band_gap_eV": 0.0, "gap_of_one_spin_eV": 2.58, "sizes_of_the_largest_moments_within_atomic_spheres_μB": {"Fe": 3.6, "O": 0.1}}, "structure": {"cell": {"a": 5.709, "c": 6.993}, "sites": [["Ba", "1a", 0, 0, 0], ["Ba", "2d", "1/3", "2/3", 0.3249], ["Fe", "2d", "1/3", "2/3", 0.8351], ["Zr", "1b", 0, 0, 0.5], ["O", "3e", 0.5, 0, 0], ["O", "6i", 0.1718, 0.8282, 0.6742]], "relaxed_in": "r²SCAN+U (U = 2.5 eV on Fe)", "starting_structure": "a calculated one from the Alexandria database"}, "ground_state": {"method": "r²SCAN+U", "program": "dft", "energy_above_hull_meV_per_atom": 41, "band_gap_eV": 0.0, "magnetic_order": "ferromagnetic"}, "notes_on_the_results": {"notes": ["The valence and conduction bands overlap, by at least 0.50 eV.", "It is a half-metal in HSE06: the minority spin has a gap of 2.58 eV, with the Fermi level about 0.6 eV above the gap's lower edge.", "In r²SCAN+U it is a half-metal too.", "The remaining notes are on the crystal's structure and ground state.", "The Fe ions lie on a symmetry axis and, by a rough count from the net moment, may have their d level partly filled, and no run started from a Jahn–Teller distortion that alternates from ion to ion. So r²SCAN+U could have missed a gap that needs such a distortion, or an order of the orbitals or charges.", "The crystal comes out as a metal with its U, which suits insulators: a U favours moments, and an order of charges or orbitals that would open a gap can be missed."]}, "run_times": {"this_property": ["HSE06 single point with band energies, 2 runs (15 atoms, 100 k-points, bands at 10 k-points, spin-polarised): 96 s to 1.7 min each on 16 vCPUs (AMD EPYC).", "PBEsol+U single point, 6 runs (15 atoms, 18 k-points, spin-polarised): 8 to 14 s each on 4 vCPUs (AMD EPYC), summing to 68 s.", "PBEsol+U search for the lowest filling of the orbitals (15 atoms, 18 k-points, spin-polarised, light settings): 5 s on 4 vCPUs (AMD EPYC).", "Together these used 57 vCPU-minutes."]}}